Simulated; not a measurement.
{"formula": "ZrBeGe", "space_group": "P6_3/mmc", "property": "relaxed structure and formation energy", "method": {"name": "r²SCAN", "program": "dft", "known_error": "On alloys and other crystals with few anions or none in our tests, it missed measured formation enthalpies by 0.05 eV per atom and volumes by 1.5% on average. Its competing phases and elements may have used any of our builds. Put on one zero, their energies agreed within 0.13 meV per atom in nine of ten, but about one magnetic run in fifty ended in another state."}, "notes": ["A learned potential took the relaxation's first steps, and DFT finished it. No distortion of lower symmetry was looked for, except any that an order of spins or orbitals brings, so the crystal may be unstable against one.", "The hull is built from a list of measured and predicted phases of these elements, in the same method. Most of those were relaxed by a learned potential and then loosely by DFT, which in a few left the potential's cell as it was.", "In our tests the cohesive energies of 22 transition metals missed by 0.4 eV per atom on average, and a compound carries its elements' errors in proportion.", "The states at the Fermi level are averaged over about 0.1 eV.", "The formation energy is relative to ω-Zr (lower in r²SCAN than its usual form), hcp Be and diamond Ge.", "Our list of phases has no other structure of this formula, so none was compared."], "values": {"formation_energy_eV_per_atom": -0.715, "energy_above_hull_meV_per_atom": 0, "cohesive_energy_eV_per_atom": 5.17, "band_gap_eV": 0.0, "states_at_fermi_level_per_eV_per_atom": 0.11, "unenhanced_sommerfeld_coefficient_mJ_per_K2_per_mol_of_atoms": 0.27, "density_g_per_cm3": 6.33, "volume_Å3_per_atom": 15.11, "magnetic_order": "none", "dimensions_of_bonding": 3, "is_polar": false, "nearest_neighbours_Å": {"Be–Ge": 2.18, "Zr–Be": 2.85}, "neighbours": {"Zr": "6 Be at 2.85 Å and 6 Ge at 2.85 Å", "Be": "3 Ge at 2.18 Å and 6 Zr at 2.85 Å", "Ge": "3 Be at 2.18 Å and 6 Zr at 2.85 Å"}, "shortest_distances_of_other_pairs_Å": {"Zr–Zr": 3.68, "Be–Be": 3.77, "Ge–Ge": 3.77}, "lowest_mixture_of_other_formulas": [{"formula": "ZrGe", "space_group": "Pnma", "share_of_atoms": 0.564, "formation_energy_eV_per_atom": -0.875, "structure_is_from": "the Materials Project"}, {"formula": "ZrBe13", "space_group": "Fm-3c", "share_of_atoms": 0.359, "formation_energy_eV_per_atom": -0.211, "structure_is_from": "the Materials Project"}, {"formula": "ZrGe2", "space_group": "Cmcm", "share_of_atoms": 0.077, "formation_energy_eV_per_atom": -0.625, "structure_is_from": "the Materials Project"}], "energy_above_that_mixture_meV_per_atom": -98}, "structure": {"cell": {"a": 3.774, "c": 7.35}, "sites": [["Zr", "2a", 0, 0, 0], ["Be", "2c", "1/3", "2/3", 0.25], ["Ge", "2d", "1/3", "2/3", 0.75]], "relaxed_in": "r²SCAN", "before_relaxation": {"source": "a calculated one, made by putting other elements into a structure from the Materials Project or the Crystallography Open Database and relaxing it with the learned potential PET-OMat", "space_group": "P6_3/mmc", "cell": {"a": 3.795, "c": 7.376}, "sites": [["Zr", "2a", 0, 0, 0], ["Be", "2c", "1/3", "2/3", 0.25], ["Ge", "2d", "1/3", "2/3", 0.75]]}}, "notes_on_the_results": {"notes": ["The relaxed crystal is itself among the listed phases, one built by analogy with a form of ZrBeSi.", "No lower state came from starting with parallel spins.", "Its electrons could fill whole bands, but these overlap the next by at least 0.75 eV."]}, "run_times": {"relaxation_and_ground_state": ["r²SCAN single point, 5 runs (6 atoms): from 3 s (144 k-points, spin-polarised) to 5 s (500 k-points, spin-polarised, light settings) on 4 vCPUs (AMD EPYC), summing to 20 s.", "r²SCAN relaxation (6 atoms, 500 k-points, 5 steps): 6 s on 4 vCPUs (AMD EPYC).", "r²SCAN relaxation (6 atoms, 1,183 k-points, 4 steps): 6 s on 16 vCPUs (Intel Xeon).", "r²SCAN single point with band energies (6 atoms, 726 k-points, bands at 189 k-points): 7 s on 4 vCPUs (AMD EPYC).", "Together these used 3.8 vCPU-minutes."]}}